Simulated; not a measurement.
{"formula": "YCu6Si2", "space_group": "P4/mmm", "property": "electric field gradients and quadrupole couplings", "method": {"name": "r²SCAN", "program": "dft", "known_error": "In our tests on 74 crystals, 83 quadrupole couplings of various elements lay typically 10% from the measured ones, and within 25% four times in five, though small ones can be far off."}, "notes": ["The gradients are for atoms at rest. Vzz is the tensor's principal value of largest size. A coupling is the size of eQVzz/h, for the isotope's tabulated quadrupole moment Q (Stone, IAEA, INDC(NDS)-0833, 2021). A site's number counts its element's sites in the structure's order."], "caution": "Some of these results are doubtful; see the notes after them.", "values": {"sites": {"Y": {"Vzz_1e21_V_per_m2": null}, "Cu1": {"Vzz_1e21_V_per_m2": 1.18, "asymmetry": 0.0, "Vzz_axis": "along c", "isotope": "63Cu", "quadrupole_coupling_size_MHz": 6.25, "highest_NQR_line_MHz": 3.13}, "Cu2": {"Vzz_1e21_V_per_m2": 2.48, "asymmetry": 0.0, "Vzz_axis": "along c (towards a neighbouring Si)", "isotope": "63Cu", "quadrupole_coupling_size_MHz": 13.2, "highest_NQR_line_MHz": 6.59}, "Cu3": {"Vzz_1e21_V_per_m2": 0.59, "asymmetry": 0.33, "Vzz_axis": "at right angles to c", "isotope": "63Cu", "quadrupole_coupling_size_MHz": 3.16, "highest_NQR_line_MHz": 1.61}, "Si": {"Vzz_1e21_V_per_m2": 2.06, "asymmetry": 0.0}}}, "structure": {"cell": {"a": 4.004, "c": 7.748}, "sites": [["Y", "1a", 0, 0, 0], ["Cu", "1b", 0, 0, 0.5], ["Cu", "1d", 0.5, 0.5, 0.5], ["Cu", "4i", 0, 0.5, 0.3093], ["Si", "2h", 0.5, 0.5, 0.1529]], "relaxed_in": "r²SCAN", "starting_structure": "a calculated one from the Alexandria database"}, "ground_state": {"method": "r²SCAN", "program": "dft", "energy_above_hull_meV_per_atom": 40, "magnetic_order": "none"}, "notes_on_the_results": {"notes": ["In 10²¹ V/m², Vzz comes out as +0.03 (asymmetry 0.00) at Y. That isn't given as a value, since it changes much with the k-points.", "At Cu3, a coarser mesh of k-points changes the gradient by 13%.", "By Löwdin's projections, Cu1's d orbitals hold 9.82 electrons, and dxy + dx²−y² − (dxz + dyz)/2 − dz² is −0.01, with z along the axis of Vzz; Cu2's d orbitals hold 9.77 electrons, and dxy + dx²−y² − (dxz + dyz)/2 − dz² is +0.03, with z along the axis of Vzz; Cu3's d orbitals hold 9.74 electrons, and dxy + dx²−y² − (dxz + dyz)/2 − dz² is −0.05, with z along the axis of Vzz. These counts move charge from anions to cations, so they compare only between sites with like neighbours, and to about 0.03 electron. A positive imbalance makes Vzz more positive, but uneven p orbitals, which aren't counted, often outweigh it.", "At Si, a coarser mesh of k-points may change the gradient by up to a quarter, or by 0.04 × 10²¹ V/m² where it is small."]}, "run_times": {"this_property": ["r²SCAN single point with electric field gradients (9 atoms, 3,150 k-points): 18 s on 16 vCPUs (AMD EPYC).", "r²SCAN single point with electric field gradients (9 atoms, 1,452 k-points): 35 s on 4 vCPUs (AMD EPYC).", "r²SCAN single point (9 atoms, 810 k-points): 29 s on 4 vCPUs (AMD EPYC).", "Together these used 9.1 vCPU-minutes."]}}